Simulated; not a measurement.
{"formula": "La4SbSeS2", "space_group": "P2/m", "property": "Mössbauer parameters", "of": {"nucleus": "121Sb"}, "method": {"name": "r²SCAN+rVV10", "program": "dft", "known_error": "In our tests its isomer shifts missed 16 measured ones by 0.5 mm/s on average, and its quadrupole couplings missed 83 measured ones of various elements, three of them Sb's, by 10% in the median."}, "notes": ["The parameters are for atoms at rest. Velocities are for the γ ray of 37.13 keV. The coupling is eQVzz, for the ground level's tabulated quadrupole moment Q of −543 mb (Stone, IAEA, INDC(NDS)-0833, 2021).", "The isomer shift is against InSb, from the density at the nucleus by a straight line that is fitted to the measured shifts of 16 sites. In our tests that line put InSb itself at +0.47 mm/s, and not at zero. How well it ranks similar crystals hasn't been tested.", "Spin–orbit coupling is left out, which can move the gradients at and beside Sb. In our tests it moved some heavy elements' by next to nothing, and Bi's in Bi₂Se₃ by over half."], "caution": "Some of these results are doubtful; see the notes after them.", "structure": {"cell": {"a": 7.436, "b": 4.3, "c": 7.498, "beta": 109.41}, "sites": [["La", "2m", 0.2492, 0, 0.7312], ["La", "2n", 0.2635, 0.5, 0.2729], ["Sb", "1a", 0, 0, 0], ["Se", "1e", 0.5, 0.5, 0], ["S", "1f", 0, 0.5, 0.5], ["S", "1g", 0.5, 0, 0.5]], "relaxed_in": "r²SCAN+rVV10", "starting_structure": "a calculated one from the Alexandria database"}, "values": {"sites": {"Sb": {"isomer_shift_mm_per_s": 1.18, "quadrupole_coupling_mm_per_s": -0.19, "Vzz_1e21_V_per_m2": 0.44, "asymmetry": 0.5, "Vzz_axis": "at 52° to its shortest bond (to La)"}}}, "ground_state": {"method": "r²SCAN+rVV10", "program": "dft", "energy_above_hull_meV_per_atom": 28, "magnetic_order": "none"}, "notes_on_the_results": {"notes": ["At Sb, a coarser mesh of k-points changes the quadrupole coupling by 0.03 mm/s.", "By Löwdin's projections, Sb's valence shell holds 1.49 s and 3.86 p electrons, of which the p orbital along the axis of Vzz holds 1.29 electrons, and the two across it 1.29 each on average. These counts move charge from anions to cations, so they compare only between sites with like neighbours, and to about 0.03 electron. In our tests an imbalance of under 0.2 electron followed the gradient poorly. In a few test crystals an s electron was worth about −19 mm/s of shift, and a p electron +1."]}, "run_times": {"this_property": ["r²SCAN+rVV10 single point with electric field gradients, 2 runs (8 atoms): 20 s (864 k-points) and 37 s (1,760 k-points) on 16 vCPUs (AMD EPYC).", "r²SCAN+rVV10 single point (8 atoms, 384 k-points): 10 s on 16 vCPUs (AMD EPYC).", "Together these used 18 vCPU-minutes."]}}